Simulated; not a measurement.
{"formula": "Ga2TeSe2", "space_group": "I4_1md", "property": "point defect", "of": {"defect": "Te vacancy"}, "method": {"name": "r²SCAN+rVV10 supercell at one k-point, searched from several starting structures in PBEsol, corrected for its size, and set against HSE06's band edges", "program": "VASP 6.6.1, with our DFT code for the band edges and the permittivity, and pydefect 0.10.1 for the correction", "known_error": "Seven anion vacancies' levels were 0.6 eV from measured ones on average; formation energies were 0.5 eV off for Schottky and Frenkel pairs, nearly all in halides, and a like calculation of neutral oxygen vacancies was 0.8 eV off."}, "notes": ["Charges from +2 to −2 were calculated, in a supercell of 50 atoms whose images lie 10.7 Å apart. There, at one mean-value k-point, away from Γ, VASP relaxed 14 defect structures with PBEsol, and then, with r²SCAN+rVV10, the best at each charge that the defect held. A relaxation stops, often at its first step in the second functional, once it is predicted to gain under 4 meV more in the first or 8 meV in the second, and that gain is counted. One that runs out of steps may have up to 50 meV left. The size correction (after Kumagai and Oba) uses a static permittivity of 7.8 to 9.5 by axis.", "The remaining notes are on the crystal's structure and ground state.", "The gap in r²SCAN+rVV10 is typically 20 to 30% too narrow, by our tests.", "With spin–orbit coupling a gap in r²SCAN+rVV10 is usually too narrow, so it needn't be nearer the real one than the gap without."], "caution": "Some of these results are doubtful; see the notes after them.", "structure": {"cell": {"a": 7.279, "c": 10.672}, "sites": [["Ga", "8b", 0, 0.2252, 0], ["Te", "4a", 0, 0, 0.5994], ["Se", "8b", 0, 0.2497, 0.2256]], "relaxed_in": "r²SCAN+rVV10", "starting_structure": "a calculated one from the Materials Project"}, "values": {"host_band_gap_eV": 2.52, "stable_charges": [2, 0, -1, -2], "further_charges_may_be_stable": true, "transition_levels": [{"charges": "+2/0", "above_valence_band_eV": 0.12, "below_conduction_band_eV": 2.41}, {"charges": "0/-1", "above_valence_band_eV": 1.45, "below_conduction_band_eV": 1.07}, {"charges": "-1/-2", "above_valence_band_eV": 1.78, "below_conduction_band_eV": 0.75}], "formation_energy_with_fermi_level_at_valence_band_top_eV": {"+2": 1.83, "+1": 2.15, "0": 2.06, "-1": 3.52, "-2": 5.3}, "formation_energy_with_fermi_level_in_mid_gap_eV": 2.06, "growth_for_these_energies": {"favours_the_defect": "most", "chemical_potentials_from_elements_at_0_K_eV": {"Te": -0.29}, "in_equilibrium_with": ["solid GaSe from the Materials Project"]}, "opposite_growth": {"chemical_potentials_from_elements_at_0_K_eV": {"Te": 0.0}, "in_equilibrium_with": ["elemental Te"], "adds_to_formation_energy_eV": 0.29}, "unpaired_electrons": {"+2": 0, "0": 0, "-1": 1, "-2": 0}, "capture_of_a_carrier": {"charge_before": -1, "captures": "hole", "zero_phonon_line_eV": 1.45, "relaxation_energy_eV": 0.45, "mean_phonon_energy_meV": 17, "huang_rhys_factor": 25.8, "classical_barrier_to_nonradiative_capture_eV": 0.56, "emission_peak_if_radiative_eV": 1.0, "emission_width_at_300_K_eV": 0.37}}, "ground_state": {"method": "r²SCAN+rVV10", "program": "our DFT code", "energy_above_hull_meV_per_atom": 0, "magnetic_order": "none"}, "notes_on_the_results": {"notes": ["Aligned by the mean electrostatic potential, HSE06's valence-band top lies 0.24 eV below r²SCAN+rVV10's, and its conduction-band bottom 0.27 eV above r²SCAN+rVV10's, whose gap is 2.01 eV with the supercell's settings. These values leave out spin–orbit coupling, which narrows the ground state's gap by 0.17 eV. Unless it is said below, a deep level stays put while those edges move, so its depth changes by that edge's shift.", "The level (+2/0) takes more than one electron at once (negative U), and there the charge +1 lies 0.20 eV higher.", "At a charge of +2, one Ga atom nearby moves 1.1 Å away from the site, and then has 3 Se at 2.31 to 2.36 Å, while one other Ga atom moves 1.1 Å away from the site. At a charge of 0, its 2 nearest Ga (at first 2.57 Å away) move about 0.4 Å inwards. At a charge of −1, with one unpaired electron and 53% of the atoms' spin on two Ga, its 2 nearest Ga (at first 2.57 Å away) move about 0.45 Å inwards. At a charge of −2, its 2 nearest Ga (at first 2.57 Å away) move about 0.55 Å inwards.", "At a charge of −1 the defect can capture a hole from the valence-band top, which frees 1.45 eV. The atoms then move, by 6.9 amu^½ Å in mass-weighted distance, and give 0.45 eV to phonons, so the emission peaks at 1.00 eV. Of that relaxation, 0.07 eV is the correction for the cell's size, mostly for the ions' polarisation beyond it. The motion and its forces are only those within the cell. By the forces that set off that motion, the phonons' mean energy is 17 meV, and so the Huang–Rhys factor is 26. That makes the band 0.21 eV wide at half its height in the cold, and 0.37 eV at 300 K. The two states' parabolas cross 0.56 eV up, which is the classical barrier to capture without light. Any error in HSE06's gap passes into these energies. Stiff modes rule the phonons' mean energy, so the Huang–Rhys factor is a lower bound. In our tests in GaN, this method's emission peaks were 0.15 to 0.9 eV too low.", "That near the valence-band top, and at so high a charge, (+2/0) may not lie in the gap at all, given the error of the correction for the cell's size.", "With the Fermi level at the conduction-band bottom, Se on Te's site and a distant vacancy of Se together cost 0.6 eV less, so there this vacancy may turn into such a pair.", "The level (+2/0) lies inside r²SCAN's own valence band, and would leave the gap if it moved with that edge to HSE06's. Only the nearest neighbours are listed, so longer bonds may be left out. HSE06 often makes so wide a gap too narrow, by a few tenths of an eV or, in the widest, by over 2 eV, so levels may lie further from one edge or both than is given, and one just inside the true gap may be missed. The edges' error also passes into the formation energies of charged states, and of those with a shallow or localised carrier."]}, "run_times": {"this_property": ["Our DFT code, r²SCAN single point, 2 runs (10 atoms): 11 s (75 k-points) and 16 s (5×5×5 k-mesh) on 4 vCPUs (Intel Xeon 6975P-C).", "Our DFT code, r²SCAN single point with band energies, 3 runs (10 atoms, 75 k-points): from 13 s (bands at 4 k-points) to 23 s (bands at 43 k-points) on 4 vCPUs, summing to 56 s.", "Our DFT code, HSE06 single point with band energies (10 atoms, 75 k-points, bands at 1 k-point): 83 s on 16 vCPUs (AMD EPYC).", "Our DFT code, r²SCAN DFPT Γ-point phonons, permittivity and Born charges with their ground state (10 atoms, 75 k-points, further k-points of its own for the field's response): 49 s on 16 vCPUs (AMD EPYC).", "pydefect, finite-size charge corrections, 15 runs: 2 to 3 s each on 4 vCPUs, summing to 35 s.", "Its runs, timed or not, include those on the perfect crystal, and any on an element, but not those behind its hull of competing phases."]}}